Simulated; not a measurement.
{"formula": "Zr4AuGaC2", "space_group": "P-6m2", "property": "orbital make-up of the electronic states", "method": {"name": "r²SCAN, with Löwdin's projections of the states", "program": "our DFT code", "known_error": "In our tests on 61 crystals, our DFT code and VASP agreed within 0.05 eV on a centre and 1 point on a share nine times in ten, but another choice of orbitals often changes a share by 10 to 60% of itself, and typically moves a centre by 0.1 eV, or by 0.3 for an early metal's d and 0.7 for a metal's p."}, "notes": ["Our DFT code projects the states on free atoms' orbitals, made orthogonal by Löwdin's method, and our own script averages over energy, so counts and shares are approximate.", "A shell's centre is the mean energy of the middle 80% of its filled states, over all its element's atoms, and its marks are the means around their 10% and 90% points. Its count includes its share of the bonds, so a formally empty shell has one too.", "Energies are from the Fermi level, and states are counted down to −12 eV, or −17 for Zr 4d, Ga 4s, Ga 4p and C 2p. A shell may have gaps between its marks, so its centre is a mean and needn't be a level. Weight in a distant band can pull a mark far out, and the centre too.", "Densities of states are of both spins, and are converged to about 5%, except beside narrow peaks and in dips. Those at the Fermi level are averaged over about 0.1 eV, so beside a steep edge they take in its tail.", "The rest of the states lies in shells that aren't named, such as most elements' outer s, or in no orbital, as between the atoms. Most metals' empty p shells aren't projected on, so their neighbours' counts and shares take in part of that weight.", "These states are calculated without spin–orbit coupling, which would split Au 5d."], "values": {"filled_shells": {"Zr 4d": {"electrons_per_atom": 2.9, "centre_eV": -2.55, "lower_mark_eV": null, "upper_mark_eV": -0.4}, "Au 5d": {"electrons_per_atom": 9.6, "centre_eV": -4.84, "lower_mark_eV": -5.6, "upper_mark_eV": -3.5}, "Ga 4s": {"electrons_per_atom": 1.3, "centre_eV": -5.69, "lower_mark_eV": -7.7, "upper_mark_eV": -2.8}, "Ga 4p": {"electrons_per_atom": 2.2, "centre_eV": -1.82, "lower_mark_eV": -5.8, "upper_mark_eV": -0.6}, "C 2p": {"electrons_per_atom": 3.3, "centre_eV": -3.16, "lower_mark_eV": -4.4, "upper_mark_eV": -2.2}}, "states_at_the_fermi_level_per_eV_per_atom": 0.63, "mean_states_per_eV_per_atom_in_ranges_from_the_fermi_level": {"−1.5 to 0 eV": 0.59, "−0.3 to 0 eV": 0.49, "0 to 0.3 eV": 0.57, "0 to 1.5 eV": 0.42}, "shares_at_the_fermi_level_percent": {"Zr 4d": 67, "Ga 4p": 6, "C 2p": 5, "Au 5d": 2, "the rest": 20}, "states_at_the_fermi_level_per_eV_per_atom_of_its_element": {"Zr 4d": 0.84, "Au 5d": 0.11, "Ga 4s": 0.023, "Ga 4p": 0.29, "C 2p": 0.13}}, "structure": {"cell": {"a": 3.333, "c": 14.132}, "sites": [["Zr", "2g", 0, 0, 0.3399], ["Zr", "2h", "1/3", "2/3", 0.1587], ["Au", "1a", 0, 0, 0], ["Ga", "1d", "1/3", "2/3", 0.5], ["C", "2i", "2/3", "1/3", 0.2507]], "relaxed_in": "r²SCAN", "starting_structure": "a calculated one from the Open Quantum Materials Database"}, "ground_state": {"method": "r²SCAN", "program": "our DFT code", "energy_above_hull_meV_per_atom": 59, "magnetic_order": "none"}, "notes_on_the_results": {"notes": ["Part of Zr 4d lies far down, among the s bands, which pull its lower mark down to −7.2 eV, so that isn't given as a value.", "Within 1.5 eV of the Fermi level the density of states, per eV and atom and averaged over about 0.1 eV, is highest (1.00) at −1.20 eV. It stays above half of that from −1.43 to −1.07 eV. Within 1.5 eV of the Fermi level it is lowest (0.21) at +0.95 eV."]}, "run_times": {"this_property": ["Our DFT code, r²SCAN single point with density of states (8 atoms, 432 k-points, 2,645-point k-mesh for the density of states): 51 s on 4 vCPUs (AMD EPYC)."]}}